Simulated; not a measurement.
{"step": "CpH* → (Cp)* + H*", "abbreviations": {"CpH": "cyclopentadiene, C5H6", "Cp": "cyclopentadienyl, C5H5"}, "face": "Ir(211)", "about": "Part of a network of reactions for the thermal atomic layer deposition of Ir on itself. The slab was cut from the crystal at rev-vdW-DF2's lattice (a = 3.859 Å), and is 8.5 Å thick, with its lowest 50% of atoms held. It has (111) terraces three atoms wide, between (100) steps. In rev-vdW-DF2's tests of this slab with Cl, CO and an adatom, a finer k-mesh than the energies' moved an energy of adsorption by up to 0.008 eV (0.4%), a wider cell (where the site was the same) by 0.009 eV (0.5%), and more held layers by 0.02 eV (1.2%), where the percentages are of those energies' mean size.", "method": "Plane-wave PAW DFT in our DFT code. rev-vdW-DF2 made the structures and vibrations, from starts that learned potentials proposed, and r²SCAN+rVV10, optB88-vdW and RPBE are single points on those structures. optB88-vdW is close kin to rev-vdW-DF2, so their agreement shows little, and RPBE has no dispersion, so it binds large fragments too weakly. A star marks what is adsorbed. Each fragment is alone in its cell on a clean face, where a film that grows is crowded and rough. Energies are electronic, with no zero-point energy unless they say so. The slab is Ir72, with its lowest 36 atoms held, in a cell of 1.09 nm² by 25 Å, with a dipole correction. Its k-mesh is 2×2 shifted for structures and 3×3 shifted for energies, which are extrapolated from a Gaussian smearing of 0.2 eV. Each energy had a search for lower electronic states. rev-vdW-DF2's also tested for a magnet, and the other methods have spin only where it found one. Wavenumbers are with the slab held still, so by the reduced mass the stretch of a bond to one of its atoms is too low, by up to about half where that atom is much the lighter. Reactants and products are each at their lowest found, and apart, from runs that aren't among those timed here. Free molecules and solids were relaxed in rev-vdW-DF2 too, in cells and meshes of their own, and each method has one cutoff for them and the slab. Atoms count as bonded within 1.22 times the sum of their covalent radii plus 0.1 Å, and hollows of different stacking aren't told apart.", "search": "The learned potential PET-MAD began 18 scans and 40 guesses with the bonds half made, and refined the lowest, which it also tried at 24 other places. Another learned potential climbed from 32 copies of the lowest tops. DFT tried 3 of the lowest paths, and a lower one may exist. Moves between sites and conformers are taken to be faster than the step. One calculator jumped between all these structures, which is the likely cause of any warning on its trajectory's energy.", "known_errors": ["Against 15 barriers of small molecules on Ru, Rh, Ir and NiAl, derived from measurements (three are those of functionals that match molecular beams, one of them RPBE), the mean absolute error was 0.41 eV (46% of the mean size) in rev-vdW-DF2, 0.50 (55%) in r²SCAN+rVV10, 0.35 (39%) in optB88-vdW and 0.16 (18%) in RPBE. On average rev-vdW-DF2 put the 7 from the gas 0.56 eV (77%) too low, the 5 splittings on the surface 0.29 eV (31%) too low and the 3 recombinations 0.28 eV (22%) too high. In rev-vdW-DF2, 29 differences between them of over 0.2 eV (0.87 on average) were 58% off, and 86% had the right sign. So rev-vdW-DF2 missed our pass mark (0.2 eV and 25%, with differences under 50% off and 85% right in sign). RPBE met it. Trends between faces are barely tested. No measured case had a halogen, a precursor or a large ligand, or was on Mo or a silicide.", "A random 162 steps were searched again on PET-MAD alone, about three times as hard and from another seed. In rev-vdW-DF2 its top was over 0.1 eV lower (about 14% of a typical barrier) in 24, and that much higher in 11. Only 10 of the lower ones were converged saddles that lead to the products, and those were at most 0.5 eV lower.", "As a test of the program alone, VASP made r²SCAN+rVV10 single points on the same structures for 1099 steps of smaller fragments without spin. Its barriers differed from our DFT code's by a mean 0.004 eV (0.6% of their mean size), and by at most 0.03."], "outcome": "The top is a saddle that was converged on DFT's forces, with a negative curvature along its mode. DFT relaxations from its two sides gave the structures before and after it. Those could stop at 0.05 eV/Å, so either may be a shelf and no true minimum.", "top_above_the_reactants_eV": {"rev-vdW-DF2": 0.7, "r²SCAN+rVV10": 0.69, "optB88-vdW": 0.82, "RPBE": 0.89, "range": "0.20 eV, 26% of their mean size (0.13 eV without RPBE)"}, "top_above_the_free_molecule_eV": {"rev-vdW-DF2": -2.62, "r²SCAN+rVV10": -3.07, "optB88-vdW": -2.38, "RPBE": -1.21, "range": "1.86 eV, 80% of their mean size (0.69 eV without RPBE)", "signs": "agree"}, "reaction_energy_eV": {"rev-vdW-DF2": -0.3, "r²SCAN+rVV10": -0.38, "optB88-vdW": -0.21, "RPBE": -0.13, "range": "0.25 eV, 98% of their mean size (0.17 eV without RPBE)", "signs": "agree"}, "rates": {"about": "By transition-state theory, at kT/h over the highest in free energy of the top and the two sides, with no tunnelling, diffusion or count of equivalent paths. Where two fragments meet, a constant is per site, and is to be multiplied by both coverages. The adsorbate's atoms vibrate harmonically on a rigid slab, with imaginary modes and those under 50 cm⁻¹ raised to that, which understates the entropy of what is loosely bound.", "°C": [200, 300, 400], "forward": {"rev-vdW-DF2_zero_point_change_to_the_top_eV": -0.14, "rev-vdW-DF2_prefactor_over_the_top_at_300_°C_per_s": "3.6e+12", "log10_rate_constant_per_s": {"rev-vdW-DF2": [6.5, 7.6, 8.4], "r²SCAN+rVV10": [6.7, 7.8, 8.5], "optB88-vdW": [5.3, 6.6, 7.6], "RPBE": [4.5, 5.9, 7.0], "range": [2.2, 1.9, 1.5], "range_without_RPBE": [1.4, 1.2, 0.9]}}, "backward": {"rev-vdW-DF2_zero_point_change_to_the_top_eV": 0.0, "rev-vdW-DF2_prefactor_over_the_top_at_300_°C_per_s": "6.1e+12", "log10_rate_constant_per_s": {"rev-vdW-DF2": [2.0, 3.9, 5.3], "r²SCAN+rVV10": [1.4, 3.4, 4.8], "optB88-vdW": [1.8, 3.7, 5.1], "RPBE": [1.8, 3.8, 5.1], "range": [0.6, 0.5, 0.5], "range_without_RPBE": [0.6, 0.5, 0.5]}}, "from_the_gas": {"about": "Of an ideal gas that is trapped at every collision, and then either leaves or takes this step, on 15 sites a nm².", "collisions_per_site_and_s_at_10_Pa": [9900.0, 9000.0, 8300.0], "log10_chance_per_collision": {"rev-vdW-DF2": [0.0, 0.0, 0.0], "r²SCAN+rVV10": [0.0, 0.0, 0.0], "optB88-vdW": [0.0, 0.0, 0.0], "RPBE": [0.0, 0.0, 0.0], "range": [0.0, 0.0, 0.0], "range_without_RPBE": [0.0, 0.0, 0.0]}}}, "in_rev-vdW-DF2": {"apart": {"CpH*": "C to 1 Ir (×4)", "(Cp)*": "C to 1 Ir (×5)", "H*": "H to 2 Ir"}, "along_the_path": {"before": {"eV_against_the_top_on_the_structures_mesh": -0.04, "parting_C7–H8_Å": 1.21, "bonded": "C to 1 Ir (×5); H to 1 Ir"}, "top": {"eV_against_the_top_on_the_structures_mesh": 0.0, "parting_C7–H8_Å": 1.46, "bonded": "C to 1 Ir (×5); H to 1 Ir"}, "after": {"eV_against_the_top_on_the_structures_mesh": -0.72, "parting_C7–H8_Å": 2.66, "bonded": "C to 1 Ir (×5); H to 2 Ir"}}, "at_the_top": {"bonds_to_the_slab_Å": {"C1–Ir(s)": [2.19], "C3–Ir(s)": [2.16], "C5–Ir(s)": [2.18], "C7–Ir(s)": [2.31], "H8–Ir(s)": [1.69], "C10–Ir(s)": [2.16]}, "own_bonds_Å": {"C1–C3": 1.5, "C3–C5": 1.44, "C5–C7": 1.5, "C1–C10": 1.49, "C7–C10": 1.46}, "bader_charge_e": -0.07, "bader_charges_e": {"C1": -0.08, "C3": -0.09, "C5": -0.09, "C7": -0.06, "C10": -0.09}, "work_function_eV": {"clean": 5.53, "with_it": 4.49}, "d_band_centre_of_the_bonded_atoms_when_clean_eV": -2.03, "largest_move_of_a_slab_atom_Å": 0.12, "wavenumbers_cm-1": "663i 129 166 182 354 416 424 559 609 665 737 743 798 826 878 906 911 925 942 1017 1034 1120 1219 1231 1253 1313 1338 1843 3019 3027 3082 3088 3100", "structure_Å": "C1 0.00 0.00 1.57; H2 -0.63 -0.82 1.95; C3 -0.41 1.41 1.86; H4 -1.42 1.66 2.18; C5 0.75 2.22 2.16; H6 0.73 3.16 2.70; C7 1.93 1.30 2.23; H8 2.97 1.71 1.29; H9 2.68 1.43 3.02; C10 1.46 -0.04 1.87; H11 1.93 -0.94 2.27; Ir(s) -0.09 -0.15 -0.62; Ir(s) 0.19 2.44 0.06; Ir(s) 2.44 0.66 0.08"}}, "notes": ["No barrier was sought between the gas and its adsorbed state."], "run_times": ["a search for a fragment's poses with the learned potential PET-MAD (83 atoms): 550 s on 16 vCPUs (AMD EPYC).", "a search for a step's saddles with the learned potential PET-MAD (83 atoms): 1,277 s on 16 vCPUs (AMD EPYC).", "rev-vdW-DF2 search for a saddle and its ends in our DFT code, with the learned potential PET-MAD choosing the steps, 2 runs (83 atoms): 337 to 1,021 s each on 16 vCPUs (AMD EPYC).", "rev-vdW-DF2 relaxation of a slab in our DFT code (72 atoms): 37 s on 16 vCPUs (AMD EPYC).", "rev-vdW-DF2 single point on a slab in our DFT code, with a search for lower electronic states, 3 runs (72 to 83 atoms): 23 to 463 s each on 16 vCPUs (AMD EPYC, Intel Xeon).", "r²SCAN+rVV10 single point on a slab in our DFT code, with a search for lower electronic states, 2 runs (72 to 83 atoms): 120 to 273 s each on 16 vCPUs (AMD EPYC, Intel Xeon).", "optB88-vdW single point on a slab in our DFT code, with a search for lower electronic states, 2 runs (72 to 83 atoms): 48 to 70 s each on 16 vCPUs (AMD EPYC).", "RPBE single point on a slab in our DFT code, with a search for lower electronic states, 2 runs (72 to 83 atoms): 37 to 55 s each on 16 vCPUs (AMD EPYC).", "searches for saddles and their ends with a learned potential, and not DFT (83 atoms): 22 s on one shared H100.", "rev-vdW-DF2 force constants of an adsorbate by finite differences in our DFT code, 2 runs (83 atoms): 1,473 to 1,700 s each on 16 vCPUs (Intel Xeon)."]}